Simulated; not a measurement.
{"formula": "KNaCaSn", "space_group": "F-43m", "property": "orbital make-up of the electronic states", "method": {"name": "r²SCAN, with Löwdin's projections of the states", "program": "our DFT code", "known_error": "In our tests on 61 crystals, our DFT code and VASP agreed within 0.05 eV on a centre and 1 point on a share nine times in ten, but another choice of orbitals often changes a share by 10 to 60% of itself, and typically moves a centre by 0.1 eV, or by 0.3 for an early metal's d and 0.7 for a metal's p."}, "notes": ["Our DFT code projects the states on free atoms' orbitals, made orthogonal by Löwdin's method, and our own script averages over energy, so counts and shares are approximate.", "A shell's centre is the mean energy of the middle 80% of its filled states, over all its element's atoms, and its marks are the means around their 10% and 90% points. Its count includes its share of the bonds, so a formally empty shell has one too.", "Energies are from the valence-band top, and states are counted down to −17 eV. A shell may have gaps between its marks, so its centre is a mean and needn't be a level. Weight in a distant band can pull a mark far out, and the centre too.", "The shares of the highest filled and the lowest empty state are means over any states that are degenerate with them. Those within 0.3 eV can differ, since a flatter band nearby can outweigh that state.", "The empty d shell of Ca is projected on for the shares, and not for the counts.", "The d shell of Ca is wide enough to take in part of the neighbours' states, so its weight in the filled states can be too high.", "These states are calculated without spin–orbit coupling, which would split Sn 5p."], "caution": "Some of these results are doubtful; see the notes after them.", "values": {"filled_shells": {"K 3p": {"electrons_per_atom": 6.0, "centre_eV": -15.48, "lower_mark_eV": -15.5, "upper_mark_eV": -15.5}, "Sn 5s": {"electrons_per_atom": 1.7, "centre_eV": -6.24, "lower_mark_eV": -6.5, "upper_mark_eV": -5.1}, "Sn 5p": {"electrons_per_atom": 4.4, "centre_eV": -0.83, "lower_mark_eV": -1.8, "upper_mark_eV": -0.3}}, "shares_within_0.3_eV_of_the_valence_band_top_percent": {"Sn 5p": 72, "Ca 3d": 24, "the rest": 5}, "shares_within_0.3_eV_of_the_conduction_band_bottom_percent": {"Ca 3d": 41, "Sn 5p": 4, "the rest": 55}, "shares_of_the_highest_filled_state_percent": {"Sn 5p": 67, "Ca 3d": 32, "the rest": 2}, "shares_of_the_lowest_empty_state_percent": {"Ca 3d": 37, "the rest": 62}}, "structure": {"cell": {"a": 7.883}, "sites": [["K", "4a", 0, 0, 0], ["Na", "4c", 0.25, 0.25, 0.25], ["Ca", "4d", 0.75, 0.75, 0.75], ["Sn", "4b", 0.5, 0.5, 0.5]], "relaxed_in": "r²SCAN", "starting_structure": "a calculated one from the Alexandria database"}, "ground_state": {"method": "r²SCAN", "program": "our DFT code", "energy_above_hull_meV_per_atom": 41, "magnetic_order": "none"}, "notes_on_the_results": {"notes": ["The highest energy at which K 3p holds most of the states is −15.46 eV, and the next band begins 8.60 eV above that.", "The rest of the states lies in shells that aren't named, such as most elements' outer s, or in no orbital, as between the atoms. At the conduction-band bottom it is so large that the named shells are a poor description. Most metals' empty p shells aren't projected on, so their neighbours' counts and shares take in part of that weight.", "The remaining notes are on the crystal's structure and ground state.", "At its size, the gap in r²SCAN is typically 20 to 40% too narrow, by our tests, and can be under half the real one."]}, "run_times": {"this_property": ["Our DFT code, r²SCAN single point with density of states, 2 runs (4 atoms, 6×6×6 k-mesh, 12×12×12 k-mesh for the density of states): 15 to 20 s each on 4 vCPUs (Intel Xeon).", "Of these, the runs added for the analysis of the shells (methods run: r²SCAN) used 80 vCPU-seconds.", "Of these, the runs added for the analysis of the band edges (methods run: r²SCAN) used 60 vCPU-seconds.", "A calculation may also rest on runs that weren't added for it."]}}